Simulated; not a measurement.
{"formula": "Mg5GaAl2", "space_group": "Cmcm", "property": "Bader charges", "method": {"name": "r²SCAN, with Bader's analysis of the density", "program": "our DFT code", "known_error": "In our tests on over 100 crystals, our DFT code's and VASP's mean charges of an element differed by 0.01 e in the median, and by about 0.3 e at most, in perchlorates, where our DFT code's match a calculation with all the electrons."}, "notes": ["Sites are numbered by element in the order of the structure's list, and are given only where an element's atoms differ by 0.05 e or more.", "A Bader charge is not an oxidation state: in a salt it's usually smaller, and in an alloy it also counts how the atoms share the space.", "Our own script averages the atoms' charges, and gives any maximum of the density on a bond between two like atoms of a non-metal or metalloid to those atoms.", "Electrons between the atoms, as in an electride, count as an atom's unless the density has a maximum there."], "caution": "The crystal's structure or ground state is in some doubt; see the notes after the results.", "values": {"mean_charges_e": {"Mg": 1.19, "Ga": -1.67, "Al": -2.13}, "charges_of_unlike_sites_e": {"Mg1": 1.42, "Mg2": 1.05, "Mg3": 1.2}, "mean_basin_volumes_Å3": {"Mg": 9.9, "Ga": 30.4, "Al": 39.7}}, "structure": {"cell": {"a": 3.174, "b": 11.098, "c": 18.099}, "sites": [["Mg", "4c", 0, 0.0777, 0.25], ["Mg", "8f", 0, 0.1369, 0.0145], ["Mg", "8f", 0, 0.4657, 0.1163], ["Ga", "4c", 0, 0.3401, 0.25], ["Al", "8f", 0, 0.265, 0.6399]], "relaxed_in": "r²SCAN", "starting_structure": "a calculated one from the Alexandria database"}, "ground_state": {"method": "r²SCAN", "program": "our DFT code", "energy_above_hull_meV_per_atom": 91, "magnetic_order": "none"}, "notes_on_the_results": {"notes": ["The remaining notes are on the crystal's structure and ground state.", "The crystal's relaxation moved far from the starting structure."]}, "run_times": {"this_property": ["Our DFT code, r²SCAN single point with Bader charges (16 atoms, 320 k-points): 20 s on 16 vCPUs (AMD EPYC)."]}}